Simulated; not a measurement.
{"formula": "NbI2Br2Cl", "space_group": "P-1", "property": "orbital make-up of the electronic states", "method": {"name": "r²SCAN+rVV10, with Löwdin's projections of the states", "program": "our DFT code", "known_error": "In our tests on 61 crystals, our DFT code and VASP agreed within 0.05 eV on a centre and 1 point on a share nine times in ten, but another choice of orbitals often changes a share by 10 to 60% of itself, and typically moves a centre by 0.1 eV, or by 0.3 for an early metal's d and 0.7 for a metal's p."}, "notes": ["Our DFT code projects the states on free atoms' orbitals, made orthogonal by Löwdin's method, and our own script averages over energy, so counts and shares are approximate.", "A shell's centre is the mean energy of the middle 80% of its filled states, over all its element's atoms, and its marks are the means around their 10% and 90% points. Its count includes its share of the bonds, so a formally empty shell has one too.", "Energies are from the valence-band top, and states are counted down to −17 eV. A shell may have gaps between its marks, so its centre is a mean and needn't be a level. Weight in a distant band can pull a mark far out, and the centre too.", "The shares of the highest filled and the lowest empty state are means over any states that are degenerate with them. Those within 0.3 eV can differ, since a flatter band nearby can outweigh that state.", "The rest of the states lies in shells that aren't named, such as most elements' outer s, or in no orbital, as between the atoms. Most metals' empty p shells aren't projected on, so their neighbours' counts and shares take in part of that weight.", "These states are calculated without spin–orbit coupling, which would split Br 4p and I 5p.", "The remaining notes are on the crystal's structure and ground state.", "With spin–orbit coupling a gap in r²SCAN+rVV10 is usually too narrow, so it needn't be nearer the real one than the gap without."], "caution": "The crystal's structure or ground state is in some doubt; see the notes after the results.", "values": {"filled_shells": {"Nb 4d": {"electrons_per_atom": 3.7, "centre_eV": null, "lower_mark_eV": null, "upper_mark_eV": -1.5}, "I 5p": {"electrons_per_atom": 5.1, "centre_eV": -1.54, "lower_mark_eV": -3.4, "upper_mark_eV": -0.2}, "Br 4p": {"electrons_per_atom": 5.2, "centre_eV": -2.22, "lower_mark_eV": -3.8, "upper_mark_eV": -0.6}, "Cl 3p": {"electrons_per_atom": 5.3, "centre_eV": -2.72, "lower_mark_eV": -4.2, "upper_mark_eV": -0.9}}, "shares_within_0.3_eV_of_the_valence_band_top_percent": {"I 5p": 66, "Br 4p": 25, "Cl 3p": 6, "Nb 4d": 2, "the rest": 1}, "shares_within_0.3_eV_of_the_conduction_band_bottom_percent": {"Nb 4d": 68, "I 5p": 13, "Br 4p": 12, "Cl 3p": 3, "the rest": 3}, "shares_of_the_highest_filled_state_percent": {"I 5p": 62, "Br 4p": 33, "Cl 3p": 3, "Nb 4d": 1}, "shares_of_the_lowest_empty_state_percent": {"Nb 4d": 70, "I 5p": 13, "Br 4p": 12, "Cl 3p": 2, "the rest": 3}}, "structure": {"cell": {"a": 6.346, "b": 7.217, "c": 10.157, "alpha": 106.91, "beta": 90.69, "gamma": 114.66}, "sites": [["Nb", "2i", 0.1083, 0.2156, 0.2238], ["I", "2i", 0.1219, 0.8244, 0.5628], ["I", "2i", 0.2869, 0.1788, 0.9551], ["Br", "2i", 0.0844, 0.5882, 0.8499], ["Br", "2i", 0.4707, 0.5424, 0.3297], ["Cl", "2i", 0.2728, -0.0098, 0.2468]], "relaxed_in": "r²SCAN+rVV10", "starting_structure": "a calculated one from the Open Quantum Materials Database"}, "ground_state": {"method": "r²SCAN+rVV10", "program": "our DFT code", "energy_above_hull_meV_per_atom": 8, "magnetic_order": "none"}, "notes_on_the_results": {"notes": ["Part of Nb 4d lies far down, among the s bands, which pull its lower mark down to −8.5 eV, and can pull its centre too, which comes out at −3.17 eV, so neither is given as a value.", "The remaining notes are on the crystal's structure and ground state.", "In our tests on crystals of molecules, so narrow a gap in r²SCAN+rVV10 was typically 25 to 40% narrower than HSE06's."]}, "run_times": {"this_property": ["Our DFT code, r²SCAN+rVV10 single point with density of states (12 atoms, 60 k-points, 540-point k-mesh for the density of states): 1.8 min on 16 vCPUs (Intel Xeon)."]}}